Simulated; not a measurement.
{"formula": "Cr2O3", "space_group": "R-3c", "property": "the optical frequencies, with the atoms that move in each", "method": {"name": "lattice dynamics at Γ, starting from the crystal as relaxed in AM05", "program": "VASP 6.6.1", "run_in": "AM05", "as_run": ["VASP calculated the vibrations at Γ from displacements in AM05, for the relaxed crystal, in its magnetic order."], "in_general": "The harmonic frequencies at the zone centre of the primitive cell are calculated in the ground state's own method and magnetic order, for a metal or an insulator. They leave out the longitudinal shift, anharmonicity and the rest of the zone, so they can't show that a crystal is stable. Against 15 or more crystals' measurements, r²SCAN's and HSE06's highest frequency was typically 2 or 3% off, more if soft. Our DFT code gives the force constants, or VASP the forces on displaced atoms, from which our own scripts take them. The scripts impose the crystal's symmetry and the acoustic sum rule, and find the modes."}, "notes": ["VASP calculated the vibrations at Γ from displacements in AM05, for the relaxed crystal, in its magnetic order."], "values": {"lowest_optical_vibration_at_Γ_in_cm⁻¹": 228, "highest_vibration_at_Γ_without_the_longitudinal_shift_in_cm⁻¹": 633}, "structure": {"cell": {"a": 4.833, "c": 13.767}, "sites": [["Cr", "12c", 0, 0, 0.1568], ["O", "18e", 0.3162, 0, 0.25]], "relaxed_in": "AM05", "starting_structure": "a measured one from the Crystallography Open Database"}, "notes_on_the_results": {"notes": ["Optical vibrations at Γ in cm⁻¹, each with the element that has the largest share of its kinetic energy: 228 (×2, 86% Cr), 247 (90% Cr), 262 (97% Cr), 300 (×2, 95% Cr), 304 (×2, 71% Cr), 369 (×2, 67% O), 385 (83% O), 397 (97% Cr), 424 (×2, 93% O), 453 (97% O), 498 (×2, 98% O), 508 (×2, 81% O), 511 (90% O), 529 (85% O), 568 (97% O), 592 (×2, 92% O), 620 (×2, 89% O), 633 (99% O). In a polar crystal these are the transverse frequencies.", "Each element's frequency in cm⁻¹, if one of its atoms moved in every primitive cell, all in step, with the other atoms held, as a root mean square over sites and directions: Cr 308 and O 492. The root mean square of all the frequencies at Γ, with the three acoustic ones as zero, is 428 cm⁻¹."]}, "run_times": {"this_calculation": ["VASP, AM05 forces in one displaced cell for Γ phonons, 5 runs (10 atoms, 245 k-points, spin-polarised): 2.7 to 4.3 min each on 16 vCPUs, summing to 18 min."]}}